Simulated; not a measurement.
{"formula": "C16H20FNO2", "space_group": "P1", "property": "relaxed structure and formation energy", "method": {"name": "r²SCAN+rVV10", "program": "dft", "known_error": "On molecular and organic crystals with hydrogen in our tests, none with a Hubbard U, it put 14 formation energies 0.1 eV per atom below their measured enthalpies, and made volumes 5% too small, on average. Its competing phases and elements may have used any of our builds. Put on one zero, their energies agreed within 0.13 meV per atom in nine of ten, but about one magnetic run in fifty ended in another state."}, "notes": ["The hull is built from a list of measured and predicted phases of these elements, in the same method. Most of those were relaxed by a learned potential and then loosely by DFT, which in a few left the potential's cell as it was.", "The formation energy leaves out zero-point energy, which matters with so much hydrogen.", "The cohesive energy is relative to free atoms, and not to free molecules.", "An organic compound can lie far above the hull and still keep, since its bonds change only over high barriers.", "The groups are judged by their atoms' distances, and leave out bonds to metals.", "A label such as C1 counts that element's sites, in the structure's order.", "The formation energy is relative to graphite, H₂ molecules, O₂ molecules, N₂ molecules and F₂ molecules.", "Our list of phases has no other structure of this formula, so none was compared.", "In a crystal of molecules, the gap in r²SCAN+rVV10 was typically 35 to 45% narrower than by G₀W₀ in our tests."], "values": {"formation_energy_eV_per_atom": -0.22, "energy_above_hull_meV_per_atom": 181, "cohesive_energy_eV_per_atom": 4.76, "band_gap_eV": 4.3, "gap_is_direct": false, "least_direct_gap_eV": 4.31, "density_g_per_cm3": 1.37, "volume_Å3_per_atom": 8.38, "magnetic_order": "none", "covalent_groups_of_non_metals_per_formula_unit": {"C16H20FNO2": 1}, "dimensions_of_bonding": 0, "is_polar": true, "nearest_neighbours_Å": {"C–H": 1.08, "C–O": 1.22, "C–C": 1.33, "C–N": 1.35, "C–F": 1.43}, "neighbours": {"C1, C3, C7, C10, C11, C17, C19, C22, C23, C27 and C28": "1 H at 1.08 to 1.09 Å and 2 C at 1.33 to 1.49 Å (C–C–C 119 to 122°)", "C2, C4, C18 and C20": "2 H at 1.09 to 1.10 Å (108° apart), 1 N at 1.46 Å and 1 C at 1.52 Å (N–C–C 110 to 111°)", "C5": "1 H at 1.09 Å and 2 C at 1.33 and 1.49 Å (C–C–C 122°)", "C6 and C21": "2 O at 1.22 to 1.36 Å and 1 N at 1.35 Å", "C8 and C24": "3 C at 1.39 to 1.50 Å", "C9 and C25": "2 H at 1.09 to 1.10 Å (107° apart), 1 O at 1.44 Å and 1 C at 1.50 Å (O–C–C 108°)", "C12 and C26": "1 H at 1.10 Å, 1 F at 1.43 Å and 2 C at 1.49 to 1.52 Å", "C13, C15, C29 and C31": "2 H at 1.09 to 1.10 Å (107 to 108° apart) and 2 C at 1.52 to 1.53 Å (C–C–C 109 to 112°)", "C14 and C30": "1 H at 1.10 Å and 3 C at 1.52 to 1.53 Å", "C16 and C32": "2 H at 1.08 to 1.09 Å (117 to 118° apart) and 1 C at 1.33 Å", "H1, H2, H3, H4, H5, H6, H7, H8, H9, H10, H11, H12, H13, H14, H15, H16, H17, H18, H19, H20, H21, H22, H23, H24, H25, H26, H27, H28, H29, H30, H31, H32, H33, H34, H35, H36, H37, H38, H39 and H40": "1 C at 1.08 to 1.10 Å", "O1 and O3": "2 C at 1.35 to 1.44 Å (115° apart)", "O2 and O4": "1 C at 1.22 to 1.23 Å", "N1 and N2": "3 C at 1.35 to 1.46 Å", "F1 and F2": "1 C at 1.43 Å"}, "lowest_mixture_of_other_formulas": [{"formula": "CH4", "space_group": "I-43m", "share_of_atoms": 0.375, "formation_energy_eV_per_atom": -0.258, "structure_is_from": "the Materials Project"}, {"formula": "C", "share_of_atoms": 0.325}, {"formula": "H2O", "space_group": "R-3", "share_of_atoms": 0.15, "formation_energy_eV_per_atom": -1.067, "structure_is_from": "the Materials Project"}, {"formula": "NH4F", "space_group": "P-43m", "share_of_atoms": 0.15, "formation_energy_eV_per_atom": -0.962, "structure_is_from": "our own calculations"}], "energy_above_that_mixture_meV_per_atom": 181}, "structure": {"cell": {"a": 8.692, "b": 9.303, "c": 9.453, "alpha": 65.64, "beta": 78.09, "gamma": 76.02}, "sites": [["C", "1a", 0, 0, 0], ["C", "1a", -0.0049, 0.2595, 0.3361], ["C", "1a", 0.0056, 0.1304, 0.858], ["C", "1a", 0.0764, 0.5054, 0.1304], ["C", "1a", 0.0677, 0.8232, 0.6879], ["C", "1a", 0.0967, 0.4495, 0.4019], ["C", "1a", 0.1106, 0.963, 0.1028], ["C", "1a", 0.1207, 0.2268, 0.8172], ["C", "1a", 0.1254, 0.3718, 0.6678], ["C", "1a", 0.2258, 0.0591, 0.0621], ["C", "1a", 0.2308, 0.1902, 0.9208], ["C", "1a", 0.231, 0.7371, 0.6568], ["C", "1a", 0.3523, 0.9873, 0.548], ["C", "1a", 0.3674, 0.8117, 0.6595], ["C", "1a", 0.3855, 0.7984, 0.8219], ["C", "1a", 0.4657, 0.3099, 0.1536], ["C", "1a", 0.5064, 0.7285, 0.2655], ["C", "1a", 0.4975, 0.0554, 0.5413], ["C", "1a", 0.5125, 0.5869, 0.3972], ["C", "1a", 0.5343, 0.8622, 0.8127], ["C", "1a", 0.5848, 0.1306, 0.7314], ["C", "1a", 0.6151, 0.8297, 0.232], ["C", "1a", 0.607, 0.3139, 0.0667], ["C", "1a", 0.6279, 0.5437, 0.497], ["C", "1a", 0.631, 0.3951, 0.643], ["C", "1a", 0.6976, 0.4447, 0.0269], ["C", "1a", 0.7305, 0.7868, 0.3316], ["C", "1a", 0.7374, 0.6445, 0.4629], ["C", "1a", 0.8382, 0.2954, 0.2699], ["C", "1a", 0.8553, 0.3955, 0.0944], ["C", "1a", 0.9213, 0.546, 0.061], ["C", "1a", 0.9585, 0.8702, 0.5906], ["H", "1a", 0.0467, 0.4772, 0.683], ["H", "1a", 0.0413, 0.8492, 0.7933], ["H", "1a", 0.0845, 0.1818, 0.2863], ["H", "1a", 0.1099, 0.8578, 0.2111], ["H", "1a", 0.1174, 0.6128, 0.1167], ["H", "1a", 0.1696, 0.4394, 0.0712], ["H", "1a", 0.2457, 0.3996, 0.6297], ["H", "1a", 0.2432, 0.7221, 0.5458], ["H", "1a", 0.2441, 0.0572, 0.5866], ["H", "1a", 0.3141, 0.0303, 0.1401], ["H", "1a", 0.2809, 0.8668, 0.867], ["H", "1a", 0.3209, 0.2643, 0.891], ["H", "1a", 0.3422, -0.0004, 0.4298], ["H", "1a", 0.3973, 0.6733, 0.9035], ["H", "1a", 0.4154, 0.7589, 0.1897], ["H", "1a", 0.4014, 0.2125, 0.1855], ["H", "1a", 0.4097, 0.4042, 0.1971], ["H", "1a", 0.4258, 0.5108, 0.4216], ["H", "1a", 0.477, 0.7451, 0.6184], ["H", "1a", 0.4814, 0.1835, 0.4726], ["H", "1a", 0.5473, 0.8628, 0.9245], ["H", "1a", 0.5491, 0.4175, 0.7395], ["H", "1a", 0.6025, -0.0019, 0.484], ["H", "1a", 0.6118, 0.9389, 0.1276], ["H", "1a", 0.6402, 0.7855, 0.7794], ["H", "1a", 0.6222, 0.5417, 0.0598], ["H", "1a", 0.6622, 0.221, 0.0213], ["H", "1a", 0.7501, 0.3518, 0.68], ["H", "1a", 0.7445, 0.3588, 0.3306], ["H", "1a", 0.8167, 0.864, 0.3058], ["H", "1a", 0.803, 0.1817, 0.2932], ["H", "1a", 0.8273, 0.6122, 0.5404], ["H", "1a", 0.8325, 0.6235, 0.1112], ["H", "1a", 0.8408, 0.9357, 0.6126], ["H", "1a", 0.9093, 0.9267, 0.0287], ["H", "1a", 0.9195, 0.1555, 0.7792], ["H", "1a", 0.9379, 0.3228, 0.0348], ["H", "1a", 0.9417, 0.612, 0.935], ["H", "1a", 0.9807, 0.1968, 0.4623], ["H", "1a", 0.985, 0.8449, 0.4849], ["O", "1a", 0.0733, 0.3403, 0.5503], ["O", "1a", 0.1501, 0.5709, 0.371], ["O", "1a", 0.5817, 0.2753, 0.6114], ["O", "1a", 0.6329, 0.101, 0.8551], ["N", "1a", 0.0557, 0.4063, 0.2969], ["N", "1a", 0.5281, 0.0265, 0.698], ["F", "1a", 0.2486, 0.5787, 0.7743], ["F", "1a", 0.734, 0.5118, 0.8609]], "relaxed_in": "r²SCAN+rVV10", "before_relaxation": {"source": "a measured one from the Crystallography Open Database", "space_group": "P1", "cell": {"a": 8.946, "b": 9.455, "c": 9.534, "alpha": 65.48, "beta": 79, "gamma": 77.2}, "sites": [["C", "1a", 0, 0, 0], ["C", "1a", 0.0011, 0.2603, 0.3383], ["C", "1a", 0.0059, 0.1306, 0.8603], ["C", "1a", 0.08, 0.5056, 0.1371], ["C", "1a", 0.0857, 0.8212, 0.6867], ["C", "1a", 0.1004, 0.447, 0.4072], ["C", "1a", 0.1087, 0.962, 0.1025], ["C", "1a", 0.1189, 0.2242, 0.8209], ["C", "1a", 0.1252, 0.3683, 0.6742], ["C", "1a", 0.2211, 0.056, 0.0639], ["C", "1a", 0.2269, 0.1861, 0.9243], ["C", "1a", 0.2428, 0.7416, 0.6552], ["C", "1a", 0.3658, 0.9915, 0.5464], ["C", "1a", 0.3744, 0.8191, 0.6584], ["C", "1a", 0.3942, 0.8064, 0.8198], ["C", "1a", 0.485, 0.3085, 0.1441], ["C", "1a", 0.5083, 0.7251, 0.2701], ["C", "1a", 0.5089, 0.0554, 0.5417], ["C", "1a", 0.5119, 0.5859, 0.4012], ["C", "1a", 0.5395, 0.8671, 0.8131], ["C", "1a", 0.5871, 0.1335, 0.7326], ["C", "1a", 0.616, 0.8232, 0.2363], ["C", "1a", 0.6234, 0.3149, 0.0675], ["C", "1a", 0.6253, 0.5424, 0.4993], ["C", "1a", 0.6298, 0.396, 0.6452], ["C", "1a", 0.7085, 0.4451, 0.0327], ["C", "1a", 0.7287, 0.7813, 0.3337], ["C", "1a", 0.7352, 0.6412, 0.4646], ["C", "1a", 0.848, 0.297, 0.2731], ["C", "1a", 0.8625, 0.3975, 0.0998], ["C", "1a", 0.9284, 0.5453, 0.0688], ["C", "1a", 0.9757, 0.8584, 0.5968], ["H", "1a", 0.055, 0.4591, 0.689], ["H", "1a", 0.0629, 0.8467, 0.7757], ["H", "1a", 0.0766, 0.1917, 0.2939], ["H", "1a", 0.1056, 0.8727, 0.1977], ["H", "1a", 0.1138, 0.604, 0.1231], ["H", "1a", 0.1603, 0.4508, 0.0817], ["H", "1a", 0.2313, 0.3936, 0.6446], ["H", "1a", 0.2374, 0.7478, 0.5381], ["H", "1a", 0.2733, 0.0547, 0.5796], ["H", "1a", 0.2949, 0.0312, 0.1336], ["H", "1a", 0.3037, 0.8687, 0.8571], ["H", "1a", 0.3047, 0.2494, 0.8992], ["H", "1a", 0.3559, 0.0008, 0.4411], ["H", "1a", 0.4002, 0.6952, 0.8937], ["H", "1a", 0.4312, 0.7535, 0.2029], ["H", "1a", 0.4339, 0.2229, 0.1643], ["H", "1a", 0.4358, 0.3896, 0.1794], ["H", "1a", 0.4367, 0.5202, 0.424], ["H", "1a", 0.4716, 0.7613, 0.6229], ["H", "1a", 0.4966, 0.1695, 0.4764], ["H", "1a", 0.5488, 0.8634, 0.9164], ["H", "1a", 0.5577, 0.4162, 0.73], ["H", "1a", 0.5997, 0.0022, 0.4949], ["H", "1a", 0.6123, 0.9186, 0.1467], ["H", "1a", 0.6307, 0.7994, 0.7844], ["H", "1a", 0.6464, 0.5298, 0.0671], ["H", "1a", 0.6708, 0.2327, 0.0332], ["H", "1a", 0.735, 0.3615, 0.6776], ["H", "1a", 0.7689, 0.3536, 0.3276], ["H", "1a", 0.8023, 0.8486, 0.3112], ["H", "1a", 0.814, 0.1973, 0.2917], ["H", "1a", 0.8138, 0.6125, 0.5303], ["H", "1a", 0.8527, 0.6128, 0.1142], ["H", "1a", 0.8766, 0.9095, 0.6218], ["H", "1a", 0.922, 0.9368, 0.0256], ["H", "1a", 0.9314, 0.1559, 0.7911], ["H", "1a", 0.9361, 0.3349, 0.0457], ["H", "1a", 0.9451, 0.6057, 0.9554], ["H", "1a", 0.9865, 0.2026, 0.4523], ["H", "1a", 0.9958, 0.834, 0.5071], ["O", "1a", 0.0785, 0.3369, 0.5536], ["O", "1a", 0.1495, 0.5675, 0.3789], ["O", "1a", 0.585, 0.276, 0.6123], ["O", "1a", 0.6272, 0.107, 0.8567], ["N", "1a", 0.0619, 0.4052, 0.3019], ["N", "1a", 0.5341, 0.0297, 0.6982], ["F", "1a", 0.2605, 0.5839, 0.7696], ["F", "1a", 0.7404, 0.5186, 0.868]]}}, "measured": ["Measured at 100 K: a = 8.946 Å, b = 9.455 Å, c = 9.534 Å, α = 65.48°, β = 79.00° and γ = 77.20° (Journal of the American Chemical Society, 2011; COD 4106936). The relaxed volume is 5.7% smaller. In the measured cell, the relaxed fractional coordinates put every atom but H within 0.16 Å of its measured place, and every H within 0.33 Å. A measured place of H is often rough, above all where it was found with X-rays, which hardly see H and put it too near the atom that it is bonded to."], "notes_on_the_results": {"notes": ["DFT reaches this structure both by itself and after a learned potential has taken the relaxation's first steps. No distortion of lower symmetry was looked for, except any that an order of spins or orbitals brings, so the crystal may be unstable against one.", "Its volume ends 6% smaller than in the measured structure from which it began. The calculation leaves out thermal and zero-point expansion.", "The strongest bonds, judged by their lengths, form separate C₁₆H₂₀O₂NF groups, and the shortest contact between those is H–H at 2.06 Å. Between atoms other than H it is C–F at 2.98 Å.", "The NH₄F in the mixture lies 11 meV per atom below a measured form, which is in space group P6_3mc (COD 2107259).", "No moments survive from a start with parallel spins.", "The band gap is indirect, from Γ to the zone-boundary point k = (0, 0.5, 0.5). The least direct gap lies at the zone-boundary point k = (0, 0.5, 0.5). Here k is in the reciprocal axes of the conventional cell."]}, "run_times": {"relaxation_and_ground_state": ["The learned potential PET-MAD, first guess at the structure, which DFT may not use (80 atoms): 2.4 min on 4 vCPUs (AMD EPYC).", "r²SCAN+rVV10 single point, 2 runs (80 atoms, 18 k-points, spin-polarised): 25 to 46 s each on 16 vCPUs.", "r²SCAN+rVV10 relaxation, 4 runs (80 atoms): from 13 s (18 k-points, 2 steps) to 39 s (18 k-points, 12 steps) on 16 vCPUs (AMD EPYC), summing to 1.8 min.", "r²SCAN+rVV10 single point with band energies, 2 runs (80 atoms, 18 k-points): 26 s (bands at 14 k-points) and 30 s (bands at 68 k-points) on 16 vCPUs.", "Together these used 72 vCPU-minutes."]}}